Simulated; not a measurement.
{"formula": "FrRb2Ag3P2", "space_group": "R-3m", "property": "electric field gradients and quadrupole couplings", "method": {"name": "r²SCAN+rVV10", "program": "dft", "known_error": "In our tests on 74 crystals, 83 quadrupole couplings of various elements lay typically 10% from the measured ones, and within 25% four times in five, though small ones can be far off."}, "notes": ["The gradients are for atoms at rest. Vzz is the tensor's principal value of largest size. A coupling is the size of eQVzz/h, for the isotope's tabulated quadrupole moment Q (Stone, IAEA, INDC(NDS)-0833, 2021).", "We haven't compared a gradient at Fr with measurement, so the known error doesn't cover it.", "The values leave out spin–orbit coupling.", "The remaining notes are on the crystal's structure and ground state.", "Nearly all the compounds of Fr from which the hull is built are copies of like elements' compounds, so a missing competing phase is likelier than usual.", "The gap in r²SCAN+rVV10 is typically 20 to 30% too narrow, by our tests."], "values": {"sites": {"Fr": {"Vzz_1e21_V_per_m2": -11.8, "asymmetry": 0.0}, "Rb": {"Vzz_1e21_V_per_m2": 1.32, "asymmetry": 0.0, "Vzz_axis": "along c (towards a neighbouring P)", "isotope": "87Rb", "quadrupole_coupling_size_MHz": 4.25, "highest_NQR_line_MHz": 2.12}, "Ag": {"Vzz_1e21_V_per_m2": -22.0, "asymmetry": 0.06}, "P": {"Vzz_1e21_V_per_m2": 0.87, "asymmetry": 0.0}}}, "structure": {"cell": {"a": 6.127, "c": 21.338}, "sites": [["Fr", "3a", 0, 0, 0], ["Rb", "6c", 0, 0, 0.4078], ["Ag", "9d", 0.5, 0, 0.5], ["P", "6c", 0, 0, 0.246]], "relaxed_in": "r²SCAN+rVV10", "starting_structure": "a guess, made by putting other elements into another crystal's structure, with its cell estimated from like compounds, by learned potentials and a fit to DFT's volumes"}, "ground_state": {"method": "r²SCAN+rVV10", "program": "dft", "energy_above_hull_meV_per_atom": 0, "magnetic_order": "none"}, "run_times": {"this_property": ["r²SCAN+rVV10 single point with electric field gradients (8 atoms, 196 k-points): 28 s on 4 vCPUs (Intel Xeon)."]}}